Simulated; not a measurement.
{"formula": "Y3Si2O6Cl5", "space_group": "C2/m", "property": "refractive index and optical absorption", "method": {"name": "r²SCAN by independent particles, moved to HSE06's gap, without excitons, local fields, phonons or spin–orbit coupling", "program": "dft", "known_error": "In our tests on 54 crystals with direct gaps over 1.2 eV, it missed the refractive index measured below the gap by 3% on average, while Abbe numbers were about a quarter too high, and absorption near the edge was often only half the measured."}, "notes": ["The onsets share the error of HSE06's gap. In our tests on 19 crystals other than halides to which it gave over 6 eV, HSE06 missed the measured gap, mostly an edge of absorption, by 0.65 eV on average, and was usually too narrow.", "Coordinates of k are in the reciprocal axes of the conventional cell.", "The remaining notes are on the crystal's structure and ground state.", "The gap in r²SCAN is typically 20 to 30% too narrow, by our tests."], "values": {"refractive_index_at_long_wavelengths": 1.72, "electronic_permittivity": 2.97, "refractive_index_at_589_nm": 1.75, "refractive_index_at_589_nm_by_polarisation": {"at 6° from a": 1.73, "nearly perpendicular to the ab plane": 1.74, "along b": 1.78}, "birefringence_at_long_wavelengths": 0.044, "birefringence_at_589_nm": 0.049, "abbe_number": 46, "onset_of_direct_absorption_at_1_per_μm_eV": 6.4, "onset_above_band_gap_eV": 0.26, "onset_of_direct_absorption_at_10_per_μm_eV": 6.71, "direct_absorption_at_589_nm_per_μm": 0, "efficiency_of_an_ideal_solar_cell_0.5_μm_thick_by_direct_absorption_percent": 0.0}, "structure": {"cell": {"a": 10.576, "b": 10.384, "c": 11.619, "beta": 103.26}, "sites": [["Y", "4e", 0.25, 0.25, 0], ["Y", "8j", 0.1671, 0.2487, 0.67], ["Si", "8j", 0.0364, 0.1452, 0.1444], ["O", "4g", 0, 0.1399, 0], ["O", "4i", 0.0483, 0, 0.1956], ["O", "8j", 0.0874, 0.2194, 0.8284], ["O", "8j", 0.1744, 0.2183, 0.1716], ["Cl", "4i", 0.2218, 0, 0.6656], ["Cl", "4i", 0.3131, 0, 0.003], ["Cl", "4i", 0.3773, 0, 0.3578], ["Cl", "8j", 0.1055, 0.2201, 0.4205]], "relaxed_in": "r²SCAN", "starting_structure": "a measured one from the Crystallography Open Database"}, "ground_state": {"method": "r²SCAN", "program": "dft", "energy_above_hull_meV_per_atom": 2, "magnetic_order": "none"}, "notes_on_the_results": {"notes": ["Every transition is moved up by 0.96 eV, which makes the least direct gap 6.19 eV, as in HSE06. The band gap in HSE06 is 6.14 eV, and without phonons nothing is absorbed between the two.", "The transition across r²SCAN's least direct gap, at the zone-boundary point k = (0, 0, 0.5), is forbidden or nearly so: its Kane energy 2|p|²/m is under 0.01 eV. The first transition at that point whose mean Kane energy is 1 eV or more lies 0.35 eV higher.", "Some polarisation reaches 1 per μm at 6.26 eV, and at 6.66 eV all of them do, a spread of 0.40 eV. The first polarisation lies along b and the last perpendicular to the ab plane, 90° apart.", "Up to 13 eV, the mean ε₂, smoothed, has peaks of 3.3 at 7.9 eV and 3.8 at 9.0 eV."]}, "run_times": {"this_property": ["HSE06 single point with band energies (32 atoms, 12 k-points, bands at 4 k-points): 59 s on 16 vCPUs (AMD EPYC).", "r²SCAN single point with independent-particle optics, 2 runs (32 atoms, 30 k-points): 25 s (1 k-point for the optics, 101 empty bands) and 9.2 min (150 empty bands) on 16 vCPUs (AMD EPYC).", "Together these used 2.8 vCPU-hours."]}}